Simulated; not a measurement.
{"conductor": "Mo (bcc)", "grain_boundary": "asymmetric 52.2° boundary (3 -4 0)/(2 -11 10) (Σ75)", "guest": "S", "series": ["One S atom in each repeat of the asymmetric 52.2° boundary (3 -4 0)/(2 -11 10) (Σ75) of Mo (bcc)"], "method_of_the_energies": "Plane-wave PAW DFT in our DFT code, at 0 K, without vibrations or spin–orbit coupling. The periodic cell has 296 atoms, and two boundaries about 16 Å apart, which an inversion makes alike. r²SCAN relaxed its atoms (to 0.015 eV/Å, on a coarser mesh, and without the program's test for saddles) and its third vector. The energies are single points on a mesh of 14 k-points in the whole zone, in a single layer along the normal, with a Gaussian smearing of 0.15 eV extrapolated to none, and with the search for lower electronic states on. Those in PBEsol and RPBE are on r²SCAN's structures, scaled evenly to each method's own bulk volume. The plane waves fade out smoothly around 540 eV in r²SCAN, 510 eV in PBEsol and 510 eV in RPBE. The segregation energy is the cost of moving the guest to the boundary from the perfect crystal, so a negative one favours the boundary. In the perfect crystal the guest has the lowest of 3 forms that r²SCAN relaxed, in holes that a learned potential proposed or in an atom's place. That cell is fixed, and has 144 sites and 64 k-points. Any of the host's atoms that are gained or lost count at the bulk's energy. The clean boundary has the same cutoffs and k-points.", "method_of_the_resistance": "Landauer transmission at zero bias between two semi-infinite perfect crystals, from plane-wave PAW DFT in our DFT code, in r²SCAN, PBEsol and LAK (the meta-GGA of Lebeda, Aschebrock and Kümmel), all on one structure. The junction's potential comes from a slab of 437 atoms, with about 15 Å or more of each crystal, k-points that span 38 Å or more, a Gaussian smearing of 0.1 eV and no search for lower electronic states. Each crystal's potential comes from a bulk run of its own. The plane waves fade out smoothly around 540 eV in r²SCAN, 510 eV in PBEsol and 570 eV in LAK. The conductance per area, G, is averaged over the electrons' energies at 300 K, with the atoms at rest, and is summed over 32 inequivalent k-points in r²SCAN, on a fixed mesh of 10×6. With G₁ and G₂ the perfect crystals' ballistic conductances, the specific resistance is 1/G − (1/G₁ + 1/G₂)/2, a formula that takes the arriving electrons' directions to be randomised. 1 fΩ m² is 10⁻¹⁵ Ω m². The junction is one boundary of the periodic cell, cut midway to the next on each side, and not relaxed again. The program's second, refined self-consistent run was left out.", "structure_found_by": "The clean boundary is the lowest that r²SCAN relaxed after a search on learned potentials. The learned potential PET-MAD relaxed one S atom in each of 250 of the boundary's holes, which gave 93 unlike sites that lie within 4 Å of its plane and beside a disturbed atom. This series takes that potential's three lowest, and others spread evenly over its ranks. This one was number 1 from the lowest, and r²SCAN relaxed it, with no annealing. The guests repeat with the cell.", "tests": "For three lone O and C atoms at such boundaries in Ru and Cu, finer meshes at the boundary changed the segregation energy by at most 0.025 eV (2.5%). A finer sum over k-points, with 15 Å of each crystal in place of 11, changed the added resistance by at most 3% of itself. Thicker grains weren't tested with a guest. Without one, grains about 1.7 times as thick changed the resistance by 7% in MoSi2, by 4% in Cu and by under 2% in seven other conductors. On 15 ordered grain boundaries in 11 conductors, 25 Å of each crystal in the slab changed the resistance by at most 0.5%. As a second code, SIESTA with TBtrans repeated 21 of our smaller general boundaries and faults in PBEsol, on the same structures and by the same formula. Of those, 9 had guests, and all were drawn at random. Our DFT code's whole resistance differed from SIESTA's by a median 0.9%, and by at most 19%.", "lab_check": "We found no usable measurement of what a known amount of an impurity adds to a boundary's resistance. On elemental metals' clean boundaries this method missed its lab check, as in earlier studies, since real polycrystals resisted up to several times as much. These energies haven't been compared with measurements.", "geometry": {"chosen": "At random, from the boundaries with unlike planes on the two sides that fit a small periodic cell, are turned by over 15° and lie over 10° from a symmetric one, leaving out those near Σ3 to Σ11. It stands for a general boundary, but isn't a draw from a real film's.", "lower grain": {"plane": "(3 -4 0)", "along_x": "[0 0 -1]"}, "upper grain": {"plane": "(2 -11 10)", "along_x": "[-1 -2 -2]"}, "disorientation_deg": 52.2, "that_smallest_equivalent_rotation's_axis_from_the_boundary's_normal_deg": 90, "sigma": 75, "largest_strain_of_either_grain_in_the_plane_percent": 0.0, "r²SCAN_lattice_constants_A": [3.151, 3.151, 3.151]}, "guests_per_nm2": 0.67, "segregation_energy_eV": {"r²SCAN": -3.06, "PBEsol": -2.77, "RPBE": -2.71}, "resistance": {"r²SCAN": {"specific_resistance_fOhm_m2": 0.966, "conductance_per_fOhm_m2": 0.5509, "perfect_crystal's_ballistic_conductance_per_fOhm_m2": {"lower grain": 1.19, "upper grain": 1.17}, "percent_of_channels_reflected": {"lower grain": 53.6, "upper grain": 52.9}, "percent_that_must_reflect_for_want_of_a_channel_at_the_same_wavevector_of_this_cell": {"lower grain": 6.0, "upper grain": 4.0}, "change_in_the_resistance_on_every_other_k_point_percent": 0.5}, "PBEsol": {"specific_resistance_fOhm_m2": 0.926, "conductance_per_fOhm_m2": 0.5718, "perfect_crystal's_ballistic_conductance_per_fOhm_m2": {"lower grain": 1.22, "upper grain": 1.21}, "percent_of_channels_reflected": {"lower grain": 53.3, "upper grain": 52.6}, "percent_that_must_reflect_for_want_of_a_channel_at_the_same_wavevector_of_this_cell": {"lower grain": 5.0, "upper grain": 4.0}, "change_in_the_resistance_on_every_other_k_point_percent": 0.8}, "LAK": {"specific_resistance_fOhm_m2": 1.02, "conductance_per_fOhm_m2": 0.5264, "perfect_crystal's_ballistic_conductance_per_fOhm_m2": {"lower grain": 1.15, "upper grain": 1.13}, "percent_of_channels_reflected": {"lower grain": 54.0, "upper grain": 53.3}, "percent_that_must_reflect_for_want_of_a_channel_at_the_same_wavevector_of_this_cell": {"lower grain": 6.0, "upper grain": 4.0}, "change_in_the_resistance_on_every_other_k_point_percent": 0.6}}, "its_range_across_methods_as_percent_of_their_mean": 9.6, "resistivity_that_one_such_boundary_across_a_line_every_10_nm_would_add_uOhm_cm": {"r²SCAN": 9.66, "PBEsol": 9.26, "LAK": 10.2}, "the_clean_boundary": {"r²SCAN_energy_J_m2": 2.03, "specific_resistance_fOhm_m2": {"r²SCAN": 0.945, "PBEsol": 0.906, "LAK": 0.999}}, "added_resistance": {"fOhm_m2": {"r²SCAN": 0.022, "PBEsol": 0.02, "LAK": 0.021}, "as_percent_of_the_clean": {"r²SCAN": 2.3, "PBEsol": 2.2, "LAK": 2.1}, "agreement": "Every method has the resistance rise.", "fOhm_m2_on_every_other_k_point": {"r²SCAN": 0.03, "PBEsol": 0.029, "LAK": 0.029}}, "the_boundary": {"about": "In r²SCAN, against the perfect crystal with as many atoms. An atom is disturbed if its dozen or so nearest neighbours lie, as a root mean square, over 0.27 Å from their places on either side. Those counts, the distances and the holes are of the host's atoms alone. A guest's neighbours reach to 1.25 times its shortest bond to another element, allowing for the atoms' sizes.", "guests": [{"height_over_the_boundary's_plane_A": 0.7, "neighbours_A": [["Mo", 2.33], ["Mo", 2.36], ["Mo", 2.37], ["Mo", 2.37], ["Mo", 2.46], ["Mo", 2.72], ["Mo", 2.72]], "Voronoi_volume_A3": 14.2, "Bader_charge_e": -1.17}], "the_guest_in_the_bulk": {"sort": "in an atom's place", "neighbours_A": [["Mo", 2.56], ["Mo", 2.56], ["Mo", 2.58], ["Mo", 2.59], ["Mo", 2.86], ["Mo", 2.86], ["Mo", 2.89], ["Mo", 2.89], ["Mo", 2.95], ["Mo", 3.17], ["Mo", 3.19], ["Mo", 3.19]], "Voronoi_volume_A3": 15.5, "Bader_charge_e": -1.05}, "farthest_that_a_host_atom_moved_A": 0.3, "with_the_guests": {"repeat's_area_A2": 148.9, "excess_volume_A3_per_A2": 0.29, "disturbed_atoms_per_nm2": 31.6, "thickness_of_their_layer_A": 5.3, "change_in_pairs_within_3.8_A_per_nm2": {"Mo–Mo": -8.7}, "shortest_distances_A": {"Mo–Mo": {"here": 2.41, "in_the_bulk": 2.73}}, "roomiest_hole's_distance_to_its_atoms_A": {"here": 2.36, "in_the_bulk": 1.76}}, "clean": {"repeat's_area_A2": 148.9, "excess_volume_A3_per_A2": 0.23, "disturbed_atoms_per_nm2": 31.6, "thickness_of_their_layer_A": 5.2, "change_in_pairs_within_3.8_A_per_nm2": {"Mo–Mo": -7.4}, "shortest_distances_A": {"Mo–Mo": {"here": 2.39, "in_the_bulk": 2.73}}, "roomiest_hole's_distance_to_its_atoms_A": {"here": 2.23, "in_the_bulk": 1.76}}}, "structure": {"repeat_in_the_plane_A": [[9.4523, 0.0, 0.0], [-3.1508, 15.7539, 0.0]], "lower_crystal": {"fills_the_heights_below_A": -0.158, "vectors_A": [[-3.1508, 0.0, 0.0], [0.0, -15.7539, 0.0], [1.5754, -2.2055, 0.3151]], "atoms_A": [["Mo", 4.726, 7.877, 0.0]]}, "atoms_between_A": [["Mo", 4.727, 7.878, -0.005], ["Mo", -1.575, 7.877, 0.0], ["Mo", 1.575, 7.876, 0.005], ["Mo", 6.33, 5.667, 0.295], ["Mo", 3.179, 5.672, 0.299], ["Mo", 0.031, 5.669, 0.31], ["Mo", 1.613, 3.46, 0.609], ["Mo", 4.763, 3.461, 0.611], ["Mo", 7.915, 3.461, 0.613], ["Mo", 0.014, 1.251, 0.931], ["Mo", 6.313, 1.25, 0.931], ["Mo", 3.169, 1.249, 0.934], ["Mo", -1.594, 14.808, 1.272], ["Mo", 4.703, 14.814, 1.273], ["Mo", 1.554, 14.809, 1.282], ["Mo", 6.255, 12.621, 1.588], ["Mo", -0.045, 12.623, 1.597], ["Mo", 3.104, 12.62, 1.599], ["Mo", -1.621, 10.404, 1.897], ["Mo", 4.682, 10.414, 1.9], ["Mo", 1.532, 10.409, 1.906], ["Mo", 6.287, 8.182, 2.202], ["Mo", 0.0, 8.179, 2.204], ["Mo", 3.148, 8.182, 2.215], ["Mo", 4.763, 5.986, 2.519], ["Mo", 7.923, 5.98, 2.52], ["Mo", 1.617, 5.97, 2.529], ["Mo", 6.365, 3.793, 2.795], ["Mo", 3.212, 3.799, 2.798], ["Mo", 0.064, 3.791, 2.807], ["Mo", 1.618, 1.56, 3.098], ["Mo", 4.77, 1.556, 3.109], ["Mo", 7.909, 1.555, 3.122], ["Mo", 6.255, 15.112, 3.495], ["Mo", 3.097, 15.112, 3.528], ["Mo", -0.041, 15.102, 3.532], ["Mo", 4.642, 12.975, 3.803], ["Mo", -1.658, 12.946, 3.808], ["Mo", 1.489, 12.976, 3.837], ["Mo", -0.088, 10.755, 4.069], ["Mo", 6.208, 10.748, 4.073], ["Mo", 3.059, 10.73, 4.081], ["Mo", -1.616, 8.475, 4.368], ["Mo", 1.578, 8.46, 4.379], ["Mo", 4.703, 8.497, 4.403], ["Mo", 6.403, 6.244, 4.736], ["Mo", 3.221, 6.285, 4.779], ["Mo", 0.083, 6.241, 4.811], ["Mo", 4.863, 4.081, 4.977], ["Mo", 8.021, 4.106, 5.029], ["Mo", 1.719, 4.097, 5.029], ["Mo", 0.14, 1.883, 5.18], ["Mo", 3.282, 1.887, 5.185], ["Mo", 6.412, 1.895, 5.209], ["Mo", -1.739, 15.405, 5.753], ["Mo", 4.524, 15.385, 5.868], ["Mo", 1.393, 15.397, 5.997], ["Mo", 6.092, 13.318, 6.096], ["Mo", 2.905, 13.257, 6.11], ["Mo", -0.236, 13.271, 6.174], ["Mo", 4.547, 11.156, 6.187], ["Mo", 1.386, 11.037, 6.214], ["Mo", -1.796, 11.074, 6.243], ["Mo", -0.094, 8.778, 6.346], ["Mo", 6.252, 8.743, 6.489], ["Mo", 3.146, 8.841, 6.577], ["Mo", 4.933, 6.427, 6.908], ["Mo", 8.098, 6.593, 7.184], ["Mo", 8.221, 1.923, 7.24], ["Mo", 3.465, 4.261, 7.24], ["Mo", 1.982, 1.901, 7.277], ["Mo", 0.301, 4.201, 7.281], ["Mo", 1.773, 6.373, 7.285], ["Mo", 6.665, 4.389, 7.286], ["Mo", 5.14, 2.182, 7.35], ["Mo", 1.131, 8.884, 8.417], ["S", 4.449, 8.134, 8.426], ["Mo", -1.524, 9.563, 8.465], ["Mo", 2.672, 11.166, 8.472], ["Mo", 5.297, 10.352, 8.474], ["Mo", 4.27, 13.33, 8.506], ["Mo", 0.026, 11.796, 8.532], ["Mo", 6.887, 12.534, 8.534], ["Mo", 1.562, 14.023, 8.611], ["Mo", -1.071, 14.791, 8.647], ["Mo", 5.758, 15.502, 8.757], ["Mo", 6.241, 0.398, 9.006], ["Mo", 3.524, 1.148, 9.255], ["Mo", 0.771, 2.015, 9.448], ["Mo", 7.635, 2.792, 9.48], ["Mo", 2.352, 4.191, 9.593], ["Mo", 5.011, 3.469, 9.601], ["Mo", -0.25, 5.01, 9.682], ["Mo", 6.622, 5.697, 9.768], ["Mo", 4.016, 6.328, 9.887], ["Mo", 1.441, 7.067, 10.153], ["Mo", -1.138, 7.827, 10.247], ["Mo", 5.772, 8.608, 10.443], ["Mo", 3.122, 9.353, 10.466], ["Mo", 0.511, 10.114, 10.622], ["Mo", -2.11, 10.847, 10.677], ["Mo", 4.712, 11.595, 10.722], ["Mo", 2.085, 12.332, 10.788], ["Mo", -0.56, 13.048, 10.848], ["Mo", 6.264, 13.788, 10.907], ["Mo", 3.63, 14.506, 11.006], ["Mo", 0.969, 15.199, 11.146], ["Mo", 1.464, 0.179, 11.281], ["Mo", 8.261, 0.914, 11.392], ["Mo", 5.636, 1.642, 11.506], ["Mo", 2.989, 2.376, 11.647], ["Mo", 0.354, 3.138, 11.756], ["Mo", 7.181, 3.873, 11.829], ["Mo", 4.554, 4.593, 11.932], ["Mo", 1.948, 5.317, 12.052], ["Mo", -0.671, 6.066, 12.174], ["Mo", 6.176, 6.779, 12.273], ["Mo", 3.568, 7.534, 12.385], ["Mo", 0.966, 8.281, 12.528], ["Mo", -1.636, 9.034, 12.647], ["Mo", 5.206, 9.763, 12.726], ["Mo", 2.598, 10.505, 12.813], ["Mo", -0.037, 11.262, 12.922], ["Mo", 6.78, 12.001, 13.009], ["Mo", 4.155, 12.72, 13.09], ["Mo", 1.522, 13.451, 13.186], ["Mo", -1.122, 14.188, 13.287], ["Mo", 5.687, 14.909, 13.389], ["Mo", 3.047, 15.634, 13.5], ["Mo", 3.567, 0.613, 13.613], ["Mo", 0.918, 1.34, 13.721], ["Mo", 7.736, 2.073, 13.83], ["Mo", 5.112, 2.811, 13.935], ["Mo", 2.485, 3.543, 14.039], ["Mo", -0.144, 4.281, 14.146], ["Mo", 6.687, 5.017, 14.256], ["Mo", 4.075, 5.754, 14.355], ["Mo", 1.465, 6.491, 14.476], ["Mo", -1.155, 7.23, 14.587], ["Mo", 5.683, 7.974, 14.69], ["Mo", 3.081, 8.719, 14.8], ["Mo", 0.465, 9.461, 14.912], ["Mo", 7.288, 10.199, 15.018], ["Mo", 4.667, 10.94, 15.12], ["Mo", 2.047, 11.675, 15.218], ["Mo", -0.583, 12.407, 15.319], ["Mo", 6.237, 13.14, 15.421], ["Mo", 3.601, 13.872, 15.521], ["Mo", 0.968, 14.596, 15.627], ["Mo", -1.671, 15.325, 15.732]], "upper_crystal": {"fills_the_heights_above_A": 15.785, "vectors_A": [[-9.4523, 0.0, 0.0], [3.1508, -15.7539, 0.0], [-2.6256, 0.7352, 0.105]], "atoms_A": [["Mo", 1.48, -0.429, 15.732]]}}, "run_times": ["relaxations of the guest in the boundary's holes, on the learned potential PET-MAD (296 atoms): 1,533 s on 32 vCPUs (AMD EPYC).", "r²SCAN relaxation of the boundary with its guest, in our DFT code (296 atoms): 32 s on one H100.", "r²SCAN single points of the grains' perfect crystals, in our DFT code, 2 runs (1 atoms): 7 to 11 s each on one H200.", "r²SCAN relaxation of the clean boundary, in our DFT code (294 atoms): 13 s on one H200.", "relaxations of the guest in the perfect crystal's holes, on the learned potential PET-MAD (145 atoms): 104 s on 32 vCPUs (AMD EPYC).", "r²SCAN relaxation of the guest in the perfect crystal, in our DFT code, 3 runs (144 to 145 atoms): 14 to 29 s each on one H200.", "r²SCAN single point of the perfect supercell, in our DFT code, 2 runs (144 atoms): 8 to 79 s each on one H200.", "r²SCAN single point of the guest in the perfect crystal, in our DFT code (144 atoms): 94 s on one H200.", "PBEsol relaxation of the bulk, in our DFT code (1 atoms): 7 s on 16 vCPUs (AMD EPYC).", "PBEsol single point of the guest in the perfect crystal, in our DFT code (144 atoms): 56 s on one H200.", "PBEsol single point of the perfect supercell, in our DFT code (144 atoms): 38 s on one H200.", "RPBE relaxation of the bulk, in our DFT code (1 atoms): 9 s on 16 vCPUs (AMD EPYC).", "RPBE single point of the guest in the perfect crystal, in our DFT code (144 atoms): 61 s on one H200.", "RPBE single point of the perfect supercell, in our DFT code (144 atoms): 38 s on one H200.", "r²SCAN single point of the bicrystal with its guests, in our DFT code (296 atoms): 179 s on one H100.", "PBEsol single point of the bicrystal with its guests, in our DFT code (296 atoms): 94 s on one H100.", "PBEsol single points of the grains' perfect crystals, in our DFT code (1 atoms): 12 s on one H200.", "RPBE single point of the bicrystal with its guests, in our DFT code (296 atoms): 100 s on one H100.", "RPBE single points of the grains' perfect crystals, in our DFT code (1 atoms): 12 s on one H200.", "r²SCAN single point of the bicrystal, in our DFT code (294 atoms): 154 s on one H200.", "PBEsol single point of the bicrystal, in our DFT code (294 atoms): 83 s on one H200.", "RPBE single point of the bicrystal, in our DFT code (294 atoms): 97 s on one H100.", "r²SCAN transmission in our DFT code (437 atoms): 845 s on one H100.", "PBEsol transmission in our DFT code (437 atoms): 771 s on one H100.", "LAK transmission in our DFT code (437 atoms): 963 s on one H100.", "r²SCAN transmission in our DFT code (436 atoms): 521 s on one H200.", "PBEsol transmission in our DFT code (436 atoms): 451 s on one H200.", "LAK transmission in our DFT code (436 atoms): 591 s on one H200.", "r²SCAN relaxation of the boundary with its guests taken out again, in our DFT code (294 atoms): 1,222 s on 32 vCPUs (Intel Xeon)."]}